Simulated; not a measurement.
{"formula": "Cs3Rb2InCl6", "space_group": "C2/m", "property": "relaxed structure and formation energy", "method": {"name": "r²SCAN+rVV10", "program": "dft"}, "notes": ["A learned potential took the relaxation's first steps, and DFT finished it. No distortion of lower symmetry was looked for, except any that an order of spins or orbitals brings, so the crystal may be unstable against one.", "The hull is built from a list of measured and predicted phases of these elements, in the same method. Most of those were relaxed by a learned potential and then loosely by DFT, which in a few left the potential's cell as it was.", "A label such as Cs1 counts that element's sites, in the structure's order.", "The formation energy is relative to bcc Cs, bcc Rb, fcc In and Cl₂ molecules.", "Our list of phases has no other structure of this formula, so none was compared.", "The gap of a halide in r²SCAN+rVV10 is typically 25 to 35% too narrow, by our tests."], "values": {"formation_energy_eV_per_atom": -2.056, "energy_above_hull_meV_per_atom": 61, "cohesive_energy_eV_per_atom": 3.27, "band_gap_eV": 3.59, "gap_is_direct": false, "least_direct_gap_eV": 3.77, "density_g_per_cm3": 3.31, "volume_Å3_per_atom": 37.47, "magnetic_order": "none", "dimensions_of_bonding": 3, "is_polar": false, "nearest_neighbours_Å": {"In–Cl": 3.23, "Rb–Cl": 3.26, "Cs–Cl": 3.41}, "neighbours": {"Cs1 and Cs2": "6 Cl at 3.41 to 3.48 Å [CsCl₆ octahedron, angles 86 to 94°]", "Rb": "6 Cl (1 at 3.26, 2 at 3.27 and 3 at 3.28 Å) [RbCl₆ octahedron, angles 86 to 93°]", "In": "6 Cl (2 at 3.23 and 4 at 3.24 Å) [InCl₆ octahedron, angles 86 to 94°]", "Cl1": "1 In at 3.23 Å, 2 Rb at 3.27 Å and 3 Cs (2 at 3.41 and 1 at 3.48 Å)", "Cl2": "3 Rb at 3.28 Å and 3 Cs (1 at 3.42 and 2 at 3.43 Å)", "Cl3": "2 In at 3.24 Å, 1 Rb at 3.26 Å and 3 Cs (1 at 3.41 and 2 at 3.46 Å)"}, "lowest_mixture_of_other_formulas": [{"formula": "CsCl", "space_group": "Pm-3m", "share_of_atoms": 0.333, "formation_energy_eV_per_atom": -2.341, "structure_is_from": "the Materials Project"}, {"formula": "RbCl", "space_group": "Pm-3m", "share_of_atoms": 0.333, "formation_energy_eV_per_atom": -2.282, "structure_is_from": "the Materials Project"}, {"formula": "Cs3InCl6", "space_group": "Pbcm", "share_of_atoms": 0.278, "formation_energy_eV_per_atom": -2.076, "structure_is_by_analogy": true}, {"formula": "In", "share_of_atoms": 0.056}], "energy_above_that_mixture_meV_per_atom": 61}, "structure": {"cell": {"a": 20.636, "b": 4.73, "c": 9.473, "beta": 103.49}, "sites": [["Cs", "2a", 0, 0, 0], ["Cs", "4i", 0.3338, 0, 0.6636], ["Rb", "4i", 0.334, 0, 0.1666], ["In", "2c", 0, 0, 0.5], ["Cl", "4i", 0.1608, 0, 0.5934], ["Cl", "4i", 0.1704, 0, 0.076], ["Cl", "4i", 0.4964, 0, 0.2642]], "relaxed_in": "r²SCAN+rVV10", "before_relaxation": {"source": "a calculated one from the Alexandria database", "space_group": "C2/m", "cell": {"a": 21.104, "b": 4.845, "c": 9.677, "beta": 103.36}, "sites": [["Cs", "2a", 0, 0, 0], ["Cs", "4i", 0.3339, 0, 0.6658], ["Rb", "4i", 0.3342, 0, 0.1689], ["In", "2c", 0, 0, 0.5], ["Cl", "4i", 0.1611, 0, 0.5894], ["Cl", "4i", 0.1696, 0, 0.0753], ["Cl", "4i", 0.4971, 0, 0.2639]]}}, "notes_on_the_results": {"notes": ["Through its 6 Cl, In shares edges with 2 In. That count leaves out Cs and Rb.", "The RbCl in the mixture lies 5 meV per atom below its usual form, which is in space group Fm-3m (COD 9009736).", "No moments survive from a start with parallel spins.", "The band gap is indirect, from the zone-boundary point k = (0.5, 0.5, −0.5) to the zone-boundary point k = (1, 0, −0.5). The least direct gap lies at the zone-boundary point k = (1, 0, −0.5). Here k is in the reciprocal axes of the conventional cell."], "on_the_method": {"known_error": "On compounds with a large volume per atom in our tests, it missed measured formation enthalpies by 0.06 eV per atom and volumes by 1.7% on average. Its competing phases and elements may have used any of our builds. Put on one zero, their energies agreed within 0.13 meV per atom in nine of ten, but about one magnetic run in fifty ended in another state."}}, "run_times": {"relaxation_and_ground_state": ["The learned potential PET-MAD, first guess at the structure, which DFT may not use (12 atoms): 13 s on 4 vCPUs (AMD EPYC).", "r²SCAN+rVV10 single point (12 atoms, 24 k-points, spin-polarised): 25 s on 4 vCPUs (Intel Xeon).", "r²SCAN+rVV10 relaxation, 2 runs (12 atoms): 11 s (96 k-points, 2 steps) and 14 s (24 k-points, 6 steps) on 16 vCPUs (Intel Xeon).", "r²SCAN+rVV10 single point with band energies, 2 runs (12 atoms, 24 k-points): 14 s (bands at 44 k-points) and 19 s (bands at 75 k-points) on 16 vCPUs (Intel Xeon).", "r²SCAN+rVV10 single point with band energies (12 atoms, 24 k-points, bands at 15 k-points): 17 s on 4 vCPUs (Intel Xeon).", "Together these used 19 vCPU-minutes."]}}